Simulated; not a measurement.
{"formula": "Cs2Ru(NO)(C2O4)Cl3", "space_group": "P-1", "property": "band gap under pressure", "method": {"name": "r²SCAN, from cells of slightly less and more volume with the shape and atoms relaxed, at 0 K", "program": "dft", "known_error": "In our tests of r²SCAN on nine mostly stiff crystals without moments, the gap's dE/d ln V was on average 1.0 eV from the measured one and its dE/dP 7 meV per GPa, though a soft crystal's error per GPa can be many times that."}, "notes": ["The remaining notes are on the crystal's structure and ground state.", "The gap in r²SCAN is typically 20 to 30% too narrow, by our tests."], "caution": "Some of these results are doubtful; see the notes after them.", "values": {"gap_slope_with_pressure_meV_per_GPa": -48.0, "gap_slope_with_log_volume_eV": 0.66, "least_direct_gap_slope_with_log_volume_eV": 0.71, "hydrostatic_bulk_modulus_GPa": 13.8}, "structure": {"cell": {"a": 6.938, "b": 7.376, "c": 12.84, "alpha": 87.81, "beta": 80.33, "gamma": 67.52}, "sites": [["Cs", "2i", 0.0676, 0.1687, 0.1447], ["Cs", "2i", 0.1865, 0.6464, 0.4145], ["Ru", "2i", 0.3081, 0.1943, 0.7937], ["C", "2i", 0.3812, 0.0769, 0.3599], ["C", "2i", 0.4034, 0.9217, 0.6237], ["O", "2i", 0.2141, 0.1931, 0.4073], ["O", "2i", 0.2414, 0.0427, 0.6864], ["O", "2i", 0.3941, 0.8141, 0.5569], ["O", "2i", 0.3948, 0.9447, 0.2922], ["O", "2i", 0.4356, 0.4219, 0.9233], ["N", "2i", 0.3813, 0.3263, 0.8763], ["Cl", "2i", 0.0552, 0.6805, 0.1288], ["Cl", "2i", 0.2449, 0.4538, 0.672], ["Cl", "2i", 0.3786, 0.908, 0.8979]], "relaxed_in": "r²SCAN", "starting_structure": "a measured one from the Crystallography Open Database"}, "ground_state": {"method": "r²SCAN", "program": "dft", "energy_above_hull_meV_per_atom": 107, "band_gap_eV": 2.15, "magnetic_order": "none"}, "notes_on_the_results": {"notes": ["With 2% less and more volume (steps of 0.02 in ln V), and the shape and atoms relaxed, the pressure changes by +0.30 and −0.26 GPa, which is a bulk modulus of 13.8 GPa. Each 1% of volume changes a by 0.26%, b by 0.35% and c by 0.35%, and the angles too.", "The r²SCAN gap changes by −14 meV when squeezed and by +13 meV when stretched, so dE/d ln V is 0.66 eV and dE/dP is −48.0 meV per GPa.", "The least direct gap changes by −14 meV when squeezed and by +14 meV when stretched, so its dE/d ln V is 0.71 eV and its dE/dP is −51.2 meV per GPa.", "A slope of under 1 eV in the volume is within the method's error, so even its sign is unsure."]}, "run_times": {"this_property": ["r²SCAN relaxation in a fixed cell, 11 runs (28 atoms, 80 k-points): from 43 s (4 steps) to 1.7 min (8 steps) on 16 vCPUs (AMD EPYC), summing to 12 min.", "r²SCAN single point with band energies, 3 runs (28 atoms, 18 k-points, bands at 36 k-points): 15 to 16 s each on 16 vCPUs (AMD EPYC), summing to 46 s.", "Together these used 3.5 vCPU-hours."]}}